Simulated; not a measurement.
{"formula": "LaOs4Sb12", "space_group": "Im-3", "property": "relaxed structure and ground state", "method": {"name": "vdW-DF2", "program": "VASP 6.6.1", "in_general": "The crystal is relaxed with density functional theory in VASP, a plane-wave PAW code, using vdW-DF2, a nonlocal van der Waals functional, with spin. DFT starts from a learned potential's guess (PET-MAD or PET-OMat) where that lies near the starting structure, and from the starting structure too where the guess goes far. A few collinear magnetic orders are tried wherever a moment survives, and the relaxation keeps the starting symmetry unless such an order lowers it. All this is at 0 K, for perfectly ordered crystals, without zero-point energy, spin–orbit coupling or a Hubbard U. VASP gives the energies, forces and stresses, and our own optimiser moves the atoms and the cell, with the stress corrected for the finite cutoff."}, "values": {"volume_Å3_per_atom": 27.32, "density_g_per_cm3": 8.44, "formation_energy_eV_per_atom": -0.047, "band_gap_eV": 0.0, "magnetic_order": "none"}, "structure": {"cell": {"a": 9.757}, "sites": [["La", "2a", 0, 0, 0], ["Os", "8c", 0.25, 0.25, 0.25], ["Sb", "24g", 0, 0.1561, 0.3373]], "relaxed_in": "vdW-DF2", "starting_structure": "a calculated one from the Materials Project", "before_relaxation": {"space_group": "Im-3", "cell": {"a": 9.366}, "sites": [["La", "2a", 0, 0, 0], ["Os", "8c", 0.25, 0.25, 0.25], ["Sb", "24g", 0, 0.1574, 0.3404]]}}, "notes_on_the_results": {"notes": ["Relaxed LaOs₄Sb₁₂: space group Im-3, 17 atoms in the primitive cell, 27.32 Å³ per atom, 8.44 g/cm³", "Neighbours: La has 12 Sb at 3.63 Å [distorted icosahedron]. Os has 6 Sb at 2.74 Å [octahedron, angles 85 to 95°]. Sb has 2 Os at 2.74 Å (126° apart), 2 Sb at 3.05 and 3.17 Å and 1 La at 3.63 Å.", "Formation energy: −0.047 eV per atom, from double hcp La (space group P6_3/mmc), hcp Os (space group P6_3/mmc) and rhombohedral Sb (space group R-3m).", "Magnetism: no moments survive from a start with parallel spins.", "Band gap (vdW-DF2): none, so it is a metal. Its Fermi level lies about 0.4 eV below a gap of about 0.4 eV, with 1 hole between them for every 17 atoms. The density of states at the Fermi level, averaged over about 0.1 eV, is 0.73 per eV per atom."]}, "run_times": {"this_calculation": ["VASP, vdW-DF2 single point, 2 runs (17 atoms): 1.8 min (3×3×3 k-mesh, spin-polarised, light settings) and 5.1 min (5×5×5 k-mesh) on 32 vCPUs.", "The learned potential PET-OMat, finite-difference Hessian to precondition DFT's relaxation (17 atoms): 10 s on 4 vCPUs (AMD EPYC).", "VASP, vdW-DF2 relaxation (17 atoms, 4×4×4 k-mesh, 4 steps): 9.5 min on 32 vCPUs (Intel Xeon).", "VASP, vdW-DF2 single point with band energies (17 atoms, 5×5×5 k-mesh, bands at 23 k-points): 11 min on 32 vCPUs (Intel Xeon).", "Together these used 15 vCPU-hours."]}}